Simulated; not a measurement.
{"step": "cyclo[CH(O)CHCHCHCHCH]* + O* → cyclo[CCH(O)CHCHCHCH]* + OH*", "face": "Mo(111)", "about": "Part of a network of reactions for the thermal atomic layer deposition of Mo on itself. The slab was cut from the crystal at rev-vdW-DF2's lattice (a = 3.149 Å), and is 9.7 Å thick, with its lowest 50% of atoms held. In rev-vdW-DF2 its surface energy is 8% above that of the lowest face that was tried, (110). In rev-vdW-DF2's tests of this slab with Cl, CO and an adatom, a finer k-mesh than the energies' moved an energy of adsorption by up to 0.03 eV (1.5%), a wider cell (where the site was the same) by 0.010 eV (0.6%), and more held layers by 0.06 eV (3.7%), where the percentages are of those energies' mean size.", "method": "Plane-wave PAW DFT in our DFT code. rev-vdW-DF2 made the structures and vibrations, from starts that learned potentials proposed, and r²SCAN+rVV10, optB88-vdW and RPBE are single points on those structures. optB88-vdW is close kin to rev-vdW-DF2, so their agreement shows little, and RPBE has no dispersion, so it binds large fragments too weakly. A star marks what is adsorbed. Each fragment is alone in its cell on a clean face, where a film that grows is crowded and rough. Energies are electronic, with no zero-point energy unless they say so. The slab is Mo84, with its lowest 42 atoms held, in a cell of 1.20 nm² by 25 Å, with a dipole correction. Its k-mesh is 2×2 shifted for structures and 3×3 shifted for energies, which are extrapolated from a Gaussian smearing of 0.2 eV. Each energy had a search for lower electronic states. rev-vdW-DF2's also tested for a magnet, and the other methods have spin only where it found one. Wavenumbers are with the slab held still, so by the reduced mass the stretch of a bond to one of its atoms is too low, by up to about half where that atom is much the lighter. Reactants and products are each at their lowest found, and apart, from runs that aren't among those timed here. Atoms count as bonded within 1.22 times the sum of their covalent radii plus 0.1 Å, and hollows of different stacking aren't told apart.", "search": "The learned potential PET-MAD began 18 scans and 40 guesses with the bonds half made, and refined the lowest, which it also tried at 24 other places. Another learned potential climbed from 32 copies of the lowest tops. DFT tried 4 of the lowest paths, and a lower one may exist. Moves between sites and conformers are taken to be faster than the step. One calculator jumped between all these structures, which is the likely cause of any warning on its trajectory's energy.", "known_errors": ["Against 15 barriers of small molecules on Ru, Rh, Ir and NiAl, derived from measurements (three are those of functionals that match molecular beams, one of them RPBE), the mean absolute error was 0.41 eV (46% of the mean size) in rev-vdW-DF2, 0.50 (55%) in r²SCAN+rVV10, 0.35 (39%) in optB88-vdW and 0.16 (18%) in RPBE. On average rev-vdW-DF2 put the 7 from the gas 0.56 eV (77%) too low, the 5 splittings on the surface 0.29 eV (31%) too low and the 3 recombinations 0.28 eV (22%) too high. In rev-vdW-DF2, 29 differences between them of over 0.2 eV (0.87 on average) were 58% off, and 86% had the right sign. So rev-vdW-DF2 missed our pass mark (0.2 eV and 25%, with differences under 50% off and 85% right in sign). RPBE met it. Trends between faces are barely tested. No measured case had a halogen, a precursor or a large ligand, or was on Mo or a silicide.", "A random 162 steps were searched again on PET-MAD alone, about three times as hard and from another seed. In rev-vdW-DF2 its top was over 0.1 eV lower (about 14% of a typical barrier) in 24, and that much higher in 11. Only 10 of the lower ones were converged saddles that lead to the products, and those were at most 0.5 eV lower.", "As a test of the program alone, VASP made r²SCAN+rVV10 single points on the same structures for 1099 steps of smaller fragments without spin. Its barriers differed from our DFT code's by a mean 0.004 eV (0.6% of their mean size), and by at most 0.03."], "outcome": "The top is a saddle that was converged on DFT's forces, with a negative curvature along its mode. DFT relaxations from its two sides gave the structures before and after it. Those could stop at 0.05 eV/Å, so either may be a shelf and no true minimum.", "top_above_the_reactants_eV": {"rev-vdW-DF2": 1.49, "r²SCAN+rVV10": 1.64, "optB88-vdW": 1.45, "RPBE": 1.32, "range": "0.32 eV, 22% of their mean size (0.19 eV without RPBE)"}, "reaction_energy_eV": {"rev-vdW-DF2": 0.38, "r²SCAN+rVV10": 0.34, "optB88-vdW": 0.41, "RPBE": 0.22, "range": "0.19 eV, 56% of their mean size (0.07 eV without RPBE)", "signs": "agree"}, "rates": {"about": "By transition-state theory, at kT/h over the highest in free energy of the top and the two sides, with no tunnelling, diffusion or count of equivalent paths. Where two fragments meet, a constant is per site, and is to be multiplied by both coverages. The adsorbate's atoms vibrate harmonically on a rigid slab, with imaginary modes and those under 50 cm⁻¹ raised to that, which understates the entropy of what is loosely bound.", "°C": [200, 300, 400], "forward": {"rev-vdW-DF2_zero_point_change_to_the_top_eV": -0.08, "rev-vdW-DF2_prefactor_over_the_top_at_300_°C_per_s": "1.5e+13", "log10_rate_constant_per_s": {"rev-vdW-DF2": [-1.9, 0.8, 2.6], "r²SCAN+rVV10": [-3.4, -0.5, 1.6], "optB88-vdW": [-1.5, 1.1, 3.0], "RPBE": [-0.1, 2.3, 3.9], "range": [3.3, 2.8, 2.3], "range_without_RPBE": [1.9, 1.6, 1.4]}}, "backward": {"rev-vdW-DF2_zero_point_change_to_the_top_eV": -0.07, "rev-vdW-DF2_prefactor_over_the_top_at_300_°C_per_s": "6.1e+12", "log10_rate_constant_per_s": {"rev-vdW-DF2": [1.7, 3.6, 5.0], "r²SCAN+rVV10": [-0.3, 2.0, 3.6], "optB88-vdW": [2.4, 4.2, 5.5], "RPBE": [1.9, 3.8, 5.1], "range": [2.7, 2.2, 1.9], "range_without_RPBE": [2.7, 2.2, 1.9]}}}, "in_rev-vdW-DF2": {"apart": {"cyclo[CH(O)CHCHCHCHCH]*": "O to 2 Mo; C to 2 Mo (×3); C to 1 Mo (×2)", "O*": "O to 4 Mo", "OH*": "O to 2 Mo", "cyclo[CCH(O)CHCHCHCH]*": "O to 2 Mo; C to 1 Mo (×2); C to 2 Mo (×4)"}, "along_the_path": {"before": {"eV_against_the_top_on_the_structures_mesh": -1.24, "parting_C12–H13_Å": 1.09, "forming_H13–O14_Å": 2.22, "bonded": "O to 2 Mo (×2); C to 1 Mo (×5)"}, "top": {"eV_against_the_top_on_the_structures_mesh": 0.0, "parting_C12–H13_Å": 1.53, "forming_H13–O14_Å": 1.16, "bonded": "O to 3 Mo; C to 1 Mo (×5); O to 2 Mo"}, "after": {"eV_against_the_top_on_the_structures_mesh": -0.58, "parting_C12–H13_Å": 3.24, "forming_H13–O14_Å": 0.98, "bonded": "O to 2 Mo (×2); C to 1 Mo (×4); C to 3 Mo"}}, "at_the_top": {"bonds_to_the_slab_Å": {"O1–Mo(s)": [2.14, 2.37, 2.39], "C4–Mo(s)": [2.41], "C6–Mo(s)": [2.37], "C8–Mo(s)": [2.35], "C10–Mo(s)": [2.35], "C12–Mo(s)": [2.5], "O14–Mo(s)": [2.05, 2.07]}, "own_bonds_Å": {"O1–C2": 1.48, "C2–C4": 1.51, "C4–C6": 1.41, "C6–C8": 1.42, "C8–C10": 1.43, "C2–C12": 1.52, "C10–C12": 1.42, "H13–O14": 1.16}, "bader_charge_e": -2.22, "bader_charges_e": {"O1": -1.08, "C2": 0.44, "C4": -0.17, "C6": -0.11, "C8": -0.13, "C10": -0.16, "C12": -0.44, "O14": -1.12}, "work_function_eV": {"clean": 4.27, "with_it": 4.09}, "d_band_centre_of_the_bonded_atoms_when_clean_eV": -0.13, "largest_move_of_a_slab_atom_Å": 0.21, "wavenumbers_cm-1": "996i 101 116 144 216 242 286 319 356 395 416 485 489 523 536 560 650 744 769 816 819 864 906 945 963 1003 1078 1123 1131 1211 1225 1254 1304 1341 1366 1418 1454 2831 2873 2995 3082 3106", "structure_Å": "O1 0.00 0.00 1.18; C2 0.61 -0.98 2.10; H3 0.57 -0.49 3.10; C4 -0.15 -2.28 2.00; H5 -1.24 -2.22 1.98; C6 0.43 -3.50 2.39; H7 -0.19 -4.36 2.63; C8 1.84 -3.62 2.37; H9 2.34 -4.54 2.67; C10 2.59 -2.48 1.93; H11 3.69 -2.62 1.87; C12 2.01 -1.23 1.58; H13 3.35 -0.50 1.44; O14 4.47 -0.30 1.21; Mo(s) 0.31 -0.85 -0.76; Mo(s) -2.11 -0.22 0.06; Mo(s) 1.83 1.04 0.10; Mo(s) 1.18 -3.12 0.17; Mo(s) 4.50 0.66 -0.63; Mo(s) 5.36 -1.75 0.07"}}, "run_times": ["a search for a fragment's poses with the learned potential PET-MAD (97 atoms): 652 s on 16 vCPUs (AMD EPYC).", "a search for a step's saddles with the learned potential PET-MAD (98 atoms): 1,035 s on 16 vCPUs (AMD EPYC).", "rev-vdW-DF2 search for a saddle and its ends in our DFT code, with the learned potential PET-MAD choosing the steps, 2 runs (98 atoms): 1,271 to 3,884 s each on 16 vCPUs (Intel Xeon).", "rev-vdW-DF2 relaxation of a slab in our DFT code (84 atoms): 71 s on 16 vCPUs (Intel Xeon).", "rev-vdW-DF2 single point on a slab in our DFT code, with a search for lower electronic states, 3 runs (84 to 98 atoms): 55 to 929 s each on 16 vCPUs (AMD EPYC, Intel Xeon).", "r²SCAN+rVV10 single point on a slab in our DFT code, with a search for lower electronic states, 2 runs (84 to 98 atoms): 183 to 490 s each on 16 vCPUs (AMD EPYC).", "optB88-vdW single point on a slab in our DFT code, with a search for lower electronic states, 2 runs (84 to 98 atoms): 74 to 81 s each on 16 vCPUs (AMD EPYC, Intel Xeon).", "RPBE single point on a slab in our DFT code, with a search for lower electronic states, 2 runs (84 to 98 atoms): 168 to 338 s each on 16 vCPUs (Intel Xeon).", "searches for saddles and their ends with a learned potential, and not DFT (98 atoms): 21 s on one shared H100.", "rev-vdW-DF2 force constants of an adsorbate by finite differences in our DFT code, 3 runs (98 atoms): 575 to 1,043 s each on 16 vCPUs (AMD EPYC, Intel Xeon)."]}